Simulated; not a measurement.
{"formula": "Zr4CSb2N", "space_group": "P-3m1", "property": "Bader charges", "method": {"name": "r²SCAN, with Bader's analysis of the density", "program": "our DFT code", "known_error": "In our tests on over 100 crystals, our DFT code's and VASP's mean charges of an element differed by 0.01 e in the median, and by about 0.3 e at most, in perchlorates, where our DFT code's match a calculation with all the electrons."}, "notes": ["Sites are numbered by element in the order of the structure's list, and are given only where an element's atoms differ by 0.05 e or more.", "A Bader charge is not an oxidation state: in a salt it's usually smaller, and in an alloy it also counts how the atoms share the space.", "Our own script averages the atoms' charges, and gives any maximum of the density on a bond between two like atoms of a non-metal or metalloid to those atoms.", "Electrons between the atoms, as in an electride, count as an atom's unless the density has a maximum there.", "The values leave out spin–orbit coupling."], "values": {"mean_charges_e": {"Zr": 1.62, "C": -2.21, "Sb": -1.14, "N": -1.97}, "charges_of_unlike_sites_e": {"Zr1": 1.66, "Zr2": 1.57}, "mean_basin_volumes_Å3": {"Zr": 13.9, "C": 15.7, "Sb": 28.7, "N": 13.3}}, "structure": {"cell": {"a": 3.478, "c": 13.565}, "sites": [["Zr", "2d", "1/3", "2/3", 0.0897], ["Zr", "2d", "1/3", "2/3", 0.4155], ["C", "1a", 0, 0, 0], ["Sb", "2d", "1/3", "2/3", 0.7458], ["N", "1b", 0, 0, 0.5]], "relaxed_in": "r²SCAN", "starting_structure": "a calculated one from the Open Quantum Materials Database"}, "ground_state": {"method": "r²SCAN", "program": "our DFT code", "energy_above_hull_meV_per_atom": 98, "magnetic_order": "none"}, "run_times": {"this_property": ["Our DFT code, r²SCAN single point with Bader charges (8 atoms, 784 k-points): 22 s on 4 vCPUs (AMD EPYC)."]}}